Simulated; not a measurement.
{"formula": "Mg8Pd2Sn3", "space_group": "Cmmm", "property": "orbital make-up of the electronic states", "method": {"name": "r²SCAN, with Löwdin's projections of the states", "program": "our DFT code", "known_error": "In our tests on 61 crystals, our DFT code and VASP agreed within 0.05 eV on a centre and 1 point on a share nine times in ten, but another choice of orbitals often changes a share by 10 to 60% of itself, and typically moves a centre by 0.1 eV, or by 0.3 for an early metal's d and 0.7 for a metal's p."}, "notes": ["Our DFT code projects the states on free atoms' orbitals, made orthogonal by Löwdin's method, and our own script averages over energy, so counts and shares are approximate.", "A shell's centre is the mean energy of the middle 80% of its filled states, over all its element's atoms, and its marks are the means around their 10% and 90% points. Its count includes its share of the bonds, so a formally empty shell has one too.", "Energies are from the Fermi level, and states are counted down to −12 eV, or −17 for Sn 5s and Sn 5p. A shell may have gaps between its marks, so its centre is a mean and needn't be a level. Weight in a distant band can pull a mark far out, and the centre too.", "Densities of states are of both spins, and are converged to about 5%, except beside narrow peaks and in dips. Those at the Fermi level are averaged over about 0.1 eV, so beside a steep edge they take in its tail.", "These states are calculated without spin–orbit coupling, which would split Sn 5p."], "caution": "Some of these results are doubtful; see the notes after them.", "structure": {"cell": {"a": 8.888, "b": 13.656, "c": 4.775}, "sites": [["Mg", "4i", 0, 0.171, 0], ["Mg", "4i", 0, 0.3763, 0], ["Mg", "8q", 0.2163, 0.1405, 0.5], ["Pd", "4j", 0, 0.2818, 0.5], ["Sn", "2c", 0.5, 0, 0.5], ["Sn", "4g", 0.2034, 0, 0]], "relaxed_in": "r²SCAN", "starting_structure": "a calculated one from the Alexandria database"}, "values": {"filled_shells": {"Pd 4d": {"electrons_per_atom": 9.7, "centre_eV": -3.35, "lower_mark_eV": -3.9, "upper_mark_eV": -2.6}, "Sn 5s": {"electrons_per_atom": 1.8, "centre_eV": -7.28, "lower_mark_eV": -9.5, "upper_mark_eV": -2.6}, "Sn 5p": {"electrons_per_atom": 3.7, "centre_eV": -2.59, "lower_mark_eV": -5.5, "upper_mark_eV": -0.6}}, "states_at_the_fermi_level_per_eV_per_atom": 0.29, "mean_states_per_eV_per_atom_in_ranges_from_the_fermi_level": {"−1.5 to 0 eV": 0.38, "−0.3 to 0 eV": 0.29, "0 to 0.3 eV": 0.28, "0 to 1.5 eV": 0.32}, "shares_at_the_fermi_level_percent": {"Sn 5p": 38, "Sn 5s": 4, "Pd 4d": 3, "the rest": 54}, "states_at_the_fermi_level_per_eV_per_atom_of_its_element": {"Pd 4d": 0.06, "Sn 5s": 0.049, "Sn 5p": 0.48}}, "ground_state": {"method": "r²SCAN", "program": "our DFT code", "energy_above_hull_meV_per_atom": 120, "magnetic_order": "none"}, "notes_on_the_results": {"notes": ["Within 1.5 eV of the Fermi level the density of states, per eV and atom and averaged over about 0.1 eV, is highest (0.46) at −0.60 eV. Within 1.5 eV of the Fermi level it is lowest (0.27) at +0.20 eV.", "The rest of the states lies in shells that aren't named, such as most elements' outer s, or in no orbital, as between the atoms. At the Fermi level it is so large that the named shells are a poor description. Most metals' empty p shells aren't projected on, so their neighbours' counts and shares take in part of that weight."]}, "run_times": {"this_property": ["Our DFT code, r²SCAN single point with density of states (13 atoms, 200 k-points, 1,134-point k-mesh for the density of states): 44 s on 16 vCPUs (Intel Xeon)."]}}